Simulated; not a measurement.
{"formula": "SmB6O8[B(OH)3](OH)5", "space_group": "P-1", "property": "band gap under pressure", "method": {"name": "r²SCAN+rVV10, from cells of slightly less and more volume with the shape and atoms relaxed, at 0 K", "program": "our DFT code", "known_error": "In our tests of r²SCAN on nine mostly stiff crystals without moments, the gap's dE/d ln V was on average 1.0 eV from the measured one and its dE/dP 7 meV per GPa, though a soft crystal's error per GPa can be many times that; none of those tests used our PAW files with 4f in the core."}, "notes": ["Its molecules, chains or layers are only weakly bound to one another, so the modulus, and any slope per GPa, is rough.", "With 4f held in the core, the band edges are those of the other electrons, and the real crystal may have a 4f level between them.", "The remaining notes are on the crystal's structure and ground state.", "Sm is calculated as trivalent, with its 4f electrons held in the core, so their moment and levels are left out. Its PAW file is pslibrary's, regenerated with an added f projector that was set by agreement with VASP.", "Sm's empty 4f level may really lie below the conduction band, and narrow the gap.", "The gap in r²SCAN+rVV10 is usually too narrow, unless a real 4f level lies inside it."], "values": {"gap_slope_with_pressure_meV_per_GPa": 133, "gap_slope_with_log_volume_eV": -4.55, "least_direct_gap_slope_with_log_volume_eV": -4.58, "hydrostatic_bulk_modulus_GPa": 34.2}, "structure": {"cell": {"a": 6.792, "b": 7.124, "c": 12.279, "alpha": 92.61, "beta": 99.63, "gamma": 102.22}, "sites": [["Sm", "2i", 0.2106, 0.2401, 0.4544], ["H", "2i", 0.0427, 0.1639, 0.1348], ["H", "2i", 0.0348, 0.6084, 0.0842], ["H", "2i", 0.1296, 0.5661, 0.6446], ["H", "2i", 0.2025, 0.7405, 0.2244], ["H", "2i", 0.2741, 0.5105, 0.8746], ["H", "2i", 0.3938, 0.2355, 0.0875], ["H", "2i", 0.4501, 0.1727, 0.9099], ["H", "2i", 0.4845, 0.9735, 0.6366], ["B", "2i", 0.066, 0.8295, 0.3625], ["B", "2i", 0.1212, 0.0071, 0.7801], ["B", "2i", 0.2655, 0.756, 0.5447], ["B", "2i", 0.2808, 0.6667, 0.0144], ["B", "2i", 0.3231, 0.2941, 0.7073], ["B", "2i", 0.3432, 0.6241, 0.368], ["B", "2i", 0.4091, 0.4014, 0.225], ["O", "2i", 0.0442, 1.0005, 0.3055], ["O", "2i", 0.1005, 0.8993, 0.8667], ["O", "2i", 0.1217, 0.6923, 0.6191], ["O", "2i", 0.1262, 0.3042, 0.6392], ["O", "2i", 0.1659, 0.8932, 0.4771], ["O", "2i", 0.1751, 0.6936, 0.098], ["O", "2i", 0.1878, 0.5277, 0.9301], ["O", "2i", 0.2058, 0.7387, 0.3068], ["O", "2i", 0.286, 0.5915, 0.4743], ["O", "2i", 0.3018, 0.1338, 0.7782], ["O", "2i", 0.302, 0.4333, 0.308], ["O", "2i", 0.3209, 0.2498, 0.1495], ["O", "2i", 0.4107, 0.4735, 0.7796], ["O", "2i", 0.4494, 0.2702, 0.6243], ["O", "2i", 0.4751, 0.8479, 0.5999], ["O", "2i", 0.4764, 0.7654, 0.0172]], "relaxed_in": "r²SCAN+rVV10", "starting_structure": "a measured one from the Crystallography Open Database"}, "ground_state": {"method": "r²SCAN+rVV10", "program": "our DFT code", "energy_above_hull_meV_per_atom": 0, "band_gap_eV": 6.5, "magnetic_order_without_4f_moments": "none"}, "notes_on_the_results": {"notes": ["With 2% less and more volume (steps of 0.02 in ln V), and the shape and atoms relaxed, the pressure changes by +0.77 and −0.60 GPa, which is a bulk modulus of 34.2 GPa. Each 1% of volume changes a by 0.12%, b by 0.17% and c by 0.68%, and the angles too.", "The r²SCAN+rVV10 gap changes by +94 meV when squeezed and by −88 meV when stretched, so dE/d ln V is −4.55 eV and dE/dP is 132.9 meV per GPa.", "The least direct gap changes by +95 meV when squeezed and by −88 meV when stretched, so its dE/d ln V is −4.58 eV and its dE/dP is 133.8 meV per GPa."]}, "run_times": {"this_property": ["Our DFT code, r²SCAN+rVV10 relaxation in a fixed cell, 9 runs (64 atoms, 80 k-points): from 51 s (1 step) to 2.5 min (8 steps) on 16 vCPUs (AMD EPYC), summing to 17 min.", "Our DFT code, r²SCAN+rVV10 single point with band energies, 3 runs (64 atoms, bands at 60 k-points): from 25 s (18 k-points) to 29 s (24 k-points) on 16 vCPUs (AMD EPYC), summing to 83 s.", "Together these used 4.9 vCPU-hours."]}}